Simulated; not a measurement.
{"formula": "C18H16N2S2", "space_group": "P2_1/c", "property": "Bader charges", "method": {"name": "r²SCAN+rVV10, with Bader's analysis of the density", "program": "our DFT code", "known_error": "In our tests on over 100 crystals, our DFT code's and VASP's mean charges of an element differed by 0.01 e in the median, and by about 0.3 e at most, in perchlorates, where our DFT code's match a calculation with all the electrons."}, "notes": ["Sites are numbered by element in the order of the structure's list, and are given only where an element's atoms differ by 0.05 e or more.", "A Bader charge is not an oxidation state: in a salt it's usually smaller, and in an alloy it also counts how the atoms share the space.", "Our own script averages the atoms' charges, and gives any maximum of the density on a bond between two like atoms of a non-metal or metalloid to those atoms.", "The remaining notes are on the crystal's structure and ground state.", "In a crystal of molecules, the gap in r²SCAN+rVV10 was typically 35 to 45% narrower than by G₀W₀ in our tests."], "values": {"mean_charges_e": {"C": 0.07, "H": 0.07, "N": -1.3, "S": 0.12}, "charges_of_unlike_sites_e": {"C1": -0.02, "C2": -0.2, "C3": 0.56, "C4": -0.04, "C5": -0.1, "C6": 0.52, "C7": -0.01, "C8": -0.05, "C9": -0.04}, "mean_basin_volumes_Å3": {"C": 10.2, "H": 6.0, "N": 16.3, "S": 25.1}}, "structure": {"cell": {"a": 6.984, "b": 6.022, "c": 17.386, "beta": 93.03}, "sites": [["C", "4e", 0.0193, 0.1291, 0.3543], ["C", "4e", 0.092, 0.5836, 0.869], ["C", "4e", 0.1125, 0.2655, 0.3038], ["C", "4e", 0.259, 0.6444, 0.8331], ["C", "4e", 0.2531, 0.1673, 0.5642], ["C", "4e", 0.3419, 0.4939, 0.7845], ["C", "4e", 0.3784, 0.1595, 0.0307], ["C", "4e", 0.4244, 0.5351, 0.5711], ["C", "4e", 0.4549, 0.1921, 0.9591], ["H", "4e", 0.0563, 0.0692, 0.7919], ["H", "4e", 0.1051, 0.6914, 0.1182], ["H", "4e", 0.2494, 0.0173, 0.529], ["H", "4e", 0.3023, 0.1276, 0.6234], ["H", "4e", 0.3226, 0.693, 0.3425], ["H", "4e", 0.3669, 0.5619, 0.6272], ["H", "4e", 0.4192, 0.1581, 0.4269], ["H", "4e", 0.473, 0.5405, 0.7574], ["N", "4e", 0.2706, 0.2087, 0.2685], ["S", "4e", 0.0099, 0.2243, 0.07]], "relaxed_in": "r²SCAN+rVV10", "starting_structure": "a measured one from the Crystallography Open Database"}, "ground_state": {"method": "r²SCAN+rVV10", "program": "our DFT code", "energy_above_hull_meV_per_atom": 191, "magnetic_order": "none"}, "notes_on_the_results": {"notes": ["The remaining notes are on the crystal's structure and ground state.", "Its volume ends 8% smaller than in the measured structure from which it began. The calculation leaves out thermal and zero-point expansion."]}, "run_times": {"this_property": ["Our DFT code, r²SCAN+rVV10 single point with Bader charges (76 atoms, 60 k-points): 33 s on 16 vCPUs (AMD EPYC)."]}}